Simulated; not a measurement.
{"formula": "La6IrAu2", "space_group": "P2_1/c", "property": "magnetic ground state among collinear orders", "method": {"name": "r²SCAN", "program": "dft", "known_error": "On metals with no moment on V to Ni or in an f shell in our tests, it told rightly whether a magnet has a net moment or is an antiferromagnet in 4 of 7, gave moments to 7 of 18 that have no magnetic order, and made weak magnets' moments several times too large. Its competing phases and elements may have used any of our builds. Put on one zero, their energies agreed within 0.13 meV per atom in nine of ten, but about one magnetic run in fifty ended in another state."}, "notes": ["The values with spin–orbit coupling rest on a further run, with no atom moved and the spins started along c. All the others leave it out."], "caution": "Some of these results are doubtful; see the notes after them.", "values": {"magnetic_order": "ferromagnetic", "kind_of_order_is_decided_in_this_method": false, "net_moment_μB_per_formula_unit": 0.45, "magnetisation_T": 0.018, "spin_polarisation_at_fermi_level_percent": -3, "with_spin_orbit": {"net_spin_moment_μB_per_formula_unit": 0.6}, "without_it_on_the_same_k_points": {"net_spin_moment_μB_per_formula_unit": 0.61}}, "structure": {"cell": {"a": 7.16, "b": 7.623, "c": 12.49, "beta": 120.28}, "sites": [["La", "4e", 0.1063, 0.0383, 0.2538], ["La", "4e", 0.2468, 0.6834, 0.0712], ["La", "4e", 0.3738, 0.1933, 0.0634], ["Ir", "2a", 0, 0, 0], ["Au", "4e", 0.325, 0.1032, 0.7734]], "relaxed_in": "r²SCAN", "starting_structure": "a calculated one from the Alexandria database"}, "ground_state": {"method": "r²SCAN", "program": "dft", "energy_above_hull_meV_per_atom": 41}, "notes_on_the_results": {"notes": ["The polarisation is averaged over about 0.1 eV, and is negative since it favours the minority spin.", "The magnetic order is undecided, since a rougher run with opposed spins, which are slight within the atomic spheres, ended near or below parallel spins and wasn't followed up. The values are for the lowest of the other states. The moment lies between the atoms. DFT often gives a metal weak moments that the real one lacks, so this one's may not be real.", "No state is clearly lower than this one, of those found from 11 collinear starts. One rougher run, whose opposed spins are slight within the atomic spheres, ended 0.9 meV per magnetic atom below parallel spins, and isn't counted among the other states. The atoms that count as magnetic here are 2/3 of the La.", "Its states at the Fermi level have no value with spin–orbit coupling, since the ground state and the further runs with it and without it don't all have the same net moment, which may or may not be the coupling's doing."]}}